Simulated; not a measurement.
{"formula": "Rb2CaSn2S4", "space_group": "C2/m", "property": "Mössbauer parameters", "of": {"nucleus": "119Sn"}, "method": {"name": "r²SCAN+rVV10", "program": "dft", "known_error": "In our tests its isomer shifts missed 27 measured ones by 0.12 mm/s on average, and its splittings were typically a quarter off, and too large for tin(II)."}, "notes": ["The parameters are for atoms at rest. Velocities are for the γ ray of 23.87 keV. The splitting has the sign of eQVzz, for the excited level's tabulated quadrupole moment Q of −132 mb (Stone, IAEA, INDC(NDS)-0833, 2021).", "The isomer shift is against CaSnO₃ or SnO₂, from the density at the nucleus by a straight line that is fitted to the measured shifts of 27 sites. How well it ranks similar crystals hasn't been tested.", "Spin–orbit coupling is left out, which can move the gradients at and beside Sn. In our tests it moved some heavy elements' by next to nothing, and Bi's in Bi₂Se₃ by over half.", "The remaining notes are on the crystal's structure and ground state.", "The gap in r²SCAN+rVV10 is typically 20 to 30% too narrow, by our tests."], "structure": {"cell": {"a": 17.164, "b": 4.036, "c": 8.418, "beta": 118.05}, "sites": [["Rb", "4i", 0.1137, 0, 0.5399], ["Ca", "2a", 0, 0, 0], ["Sn", "4i", 0.3066, 0, 0.9453], ["S", "4i", 0.1814, 0, 0.2433], ["S", "4i", 0.4603, 0, 0.1979]], "relaxed_in": "r²SCAN+rVV10", "starting_structure": "a calculated one from the Alexandria database"}, "values": {"sites": {"Sn": {"isomer_shift_mm_per_s": 2.79, "quadrupole_splitting_mm_per_s": 1.21, "Vzz_1e21_V_per_m2": -14.6, "asymmetry": 0.05, "Vzz_axis": "at 35° to its shortest bond (to S)"}}}, "ground_state": {"method": "r²SCAN+rVV10", "program": "dft", "energy_above_hull_meV_per_atom": 33, "magnetic_order": "none"}, "notes_on_the_results": {"notes": ["By Löwdin's projections, Sn's valence shell holds 1.61 s and 2.04 p electrons, of which the p orbital along the axis of Vzz holds 0.78 electrons, and the two across it 0.63 each on average. These counts move charge from anions to cations, so they compare only between sites with like neighbours, and to about 0.03 electron. In our tests an imbalance of under 0.2 electron followed the gradient poorly. In a few test crystals an s electron was worth about +3.6 mm/s of shift, and a p electron −0.4."]}, "run_times": {"this_property": ["r²SCAN+rVV10 single point with electric field gradients (9 atoms, 160 k-points): 31 s on 4 vCPUs (Intel Xeon).", "r²SCAN+rVV10 single point (9 atoms, 160 k-points): 55 s on 4 vCPUs (Intel Xeon).", "Together these used 5.7 vCPU-minutes."]}}